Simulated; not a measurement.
{"formula": "GeO2", "space_group": "P4_12_12", "property": "electric field gradients and quadrupole couplings", "method": {"name": "r²SCAN", "program": "dft", "known_error": "In our tests on 74 crystals, 83 quadrupole couplings of various elements lay typically 10% from the measured ones, and within 25% four times in five, though small ones can be far off."}, "notes": ["The gradients are for atoms at rest. Vzz is the tensor's principal value of largest size. A coupling is the size of eQVzz/h, for the isotope's tabulated quadrupole moment Q (Stone, IAEA, INDC(NDS)-0833, 2021).", "The remaining notes are on the crystal's structure and ground state.", "The gap in r²SCAN is typically 20 to 30% too narrow, by our tests."], "structure": {"cell": {"a": 4.982, "c": 7.114}, "sites": [["Ge", "4a", 0.1744, 0.1744, 0], ["O", "8b", 0.1668, 0.7741, 0.4571]], "relaxed_in": "r²SCAN", "starting_structure": "a calculated one from the Materials Project"}, "values": {"sites": {"Ge": {"Vzz_1e21_V_per_m2": -2.08, "asymmetry": 0.14, "isotope": "73Ge", "quadrupole_coupling_size_MHz": 9.83, "highest_NQR_line_MHz": 1.64}, "O": {"Vzz_1e21_V_per_m2": 12.2, "asymmetry": 0.58, "Vzz_axis": "at 24° to its shortest bond (to Ge)", "isotope": "17O", "quadrupole_coupling_size_MHz": 7.54, "highest_NQR_line_MHz": 2.14}}}, "ground_state": {"method": "r²SCAN", "program": "dft", "energy_above_hull_meV_per_atom": 72, "magnetic_order": "none"}, "notes_on_the_results": {"notes": ["By Löwdin's projections, O's p orbital along the axis of Vzz holds 1.49 electrons, and the two across it 1.79 each on average. These counts move charge from anions to cations, so they compare only between sites with like neighbours, and to about 0.03 electron. In our tests such counts followed large changes of a gradient, but not always those of about 10%.", "The remaining notes are on the crystal's structure and ground state.", "The crystal lies 72 meV per atom above another structure of this formula, one from the Materials Project in space group P4_2/mnm."]}, "run_times": {"this_property": ["r²SCAN single point with electric field gradients (12 atoms, 216 k-points): 9 s on 4 vCPUs (AMD EPYC).", "r²SCAN single point (12 atoms, 216 k-points): 11 s on 4 vCPUs (AMD EPYC).", "Together these used 80 vCPU-seconds."]}}